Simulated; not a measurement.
{"formula": "Nb6SnSb", "space_group": "Amm2", "property": "relaxed structure and formation energy", "method": {"name": "r²SCAN", "program": "dft", "known_error": "On alloys and other crystals with few anions or none in our tests, it missed measured formation enthalpies by 0.05 eV per atom and volumes by 1.5% on average. Its competing phases and elements may have used any of our builds. Put on one zero, their energies agreed within 0.13 meV per atom in nine of ten, but about one magnetic run in fifty ended in another state."}, "notes": ["A learned potential took the relaxation's first steps, and DFT finished it. No distortion of lower symmetry was looked for, except any that an order of spins or orbitals brings, so the crystal may be unstable against one.", "The values with spin–orbit coupling rest on a further run, with no atom moved. All the others leave it out.", "The hull is built from a list of measured and predicted phases of these elements, in the same method. Most of those were relaxed by a learned potential and then loosely by DFT, which in a few left the potential's cell as it was.", "In our tests the cohesive energies of 22 transition metals missed by 0.4 eV per atom on average, and a compound carries its elements' errors in proportion.", "The states at the Fermi level are averaged over about 0.1 eV.", "A label such as Nb1 counts that element's sites, in the structure's order.", "The formation energy is relative to bcc Nb, grey Sn and rhombohedral Sb.", "r²SCAN puts grey tin, the reference for Sn, about 0.1 eV per atom too far below white tin, the metal (against the real difference in Mehl et al., arXiv:2010.07168). So a metal's formation energy can be about 0.1 eV too high for each Sn atom, as our fit to measured intermetallics also finds, with a wide scatter. That changes its energy above the hull only where elemental Sn is a competing phase."], "values": {"formation_energy_eV_per_atom": -0.208, "energy_above_hull_meV_per_atom": 89, "cohesive_energy_eV_per_atom": 5.76, "band_gap_eV": 0.0, "states_at_fermi_level_per_eV_per_atom": 0.54, "unenhanced_sommerfeld_coefficient_mJ_per_K2_per_mol_of_atoms": 1.28, "density_g_per_cm3": 8.85, "volume_Å3_per_atom": 18.72, "magnetic_order": "none", "formation_energy_with_spin_orbit_eV_per_atom": -0.209, "band_gap_with_spin_orbit_eV": 0.0, "states_at_fermi_level_with_spin_orbit_per_eV_per_atom": 0.54, "dimensions_of_bonding": 3, "is_polar": true, "nearest_neighbours_Å": {"Nb–Nb": 2.75, "Nb–Sb": 2.89, "Nb–Sn": 2.89}, "neighbours": {"Nb1": "8 Nb (2 at 2.75, 4 at 2.89 and 2 at 3.09 Å), 2 Sn at 3.14 Å and 2 Sb at 3.20 Å", "Nb2": "8 Nb (2 at 2.76, 4 at 2.89 and 2 at 3.08 Å), 2 Sb at 3.14 Å and 2 Sn at 3.19 Å", "Nb3": "8 Nb at 2.75 to 3.20 Å, 2 Sn at 2.89 and 2.95 Å and 2 Sb at 2.96 Å [anticuboctahedron]", "Nb4": "8 Nb at 2.76 to 3.19 Å, 2 Sb at 2.89 and 2.95 Å and 2 Sn at 2.96 Å [anticuboctahedron]", "Sn": "12 Nb at 2.89 to 3.19 Å [anticuboctahedron]", "Sb": "12 Nb at 2.89 to 3.20 Å [anticuboctahedron]"}, "shortest_distances_of_other_pairs_Å": {"Sn–Sb": 3.88}, "lowest_mixture_of_other_formulas": [{"formula": "Nb12SnSb3", "space_group": "Pmmm", "share_of_atoms": 0.667, "formation_energy_eV_per_atom": -0.33, "structure_is_by_analogy": true}, {"formula": "Nb3Sn", "space_group": "Pm-3n", "share_of_atoms": 0.333, "formation_energy_eV_per_atom": -0.226, "structure_is_from": "the Materials Project"}], "energy_above_that_mixture_meV_per_atom": 88}, "structure": {"cell": {"a": 4.849, "b": 6.272, "c": 9.849}, "sites": [["Nb", "2a", 0, 0, 0], ["Nb", "2b", 0.5, 0, 0.2696], ["Nb", "4d", 0, 0.245, 0.2321], ["Nb", "4e", 0.5, 0.2455, 0.0366], ["Sn", "2a", 0, 0, 0.48], ["Sb", "2b", 0.5, 0, 0.7881]], "relaxed_in": "r²SCAN", "before_relaxation": {"source": "a calculated one from the Alexandria database", "space_group": "Amm2", "cell": {"a": 4.876, "b": 6.304, "c": 9.876}, "sites": [["Nb", "2a", 0, 0, 0], ["Nb", "2b", 0.5, 0, 0.2701], ["Nb", "4d", 0, 0.2453, 0.2317], ["Nb", "4e", 0.5, 0.246, 0.0373], ["Sn", "2a", 0, 0, 0.4801], ["Sb", "2b", 0.5, 0, 0.7884]]}}, "notes_on_the_results": {"notes": ["The crystal lies 89 meV per atom above another structure of this formula, one from OQMD in space group Pm-3. That structure has a formation energy of −0.297 eV per atom and 18.5 Å³ per atom, and is listed with 8 atoms in its primitive cell. On its own mesh of k-points, that structure's gap is zero in r²SCAN.", "No lower state came from starting with parallel or opposed spins."]}, "run_times": {"relaxation_and_ground_state": ["The learned potential PET-MAD, first guess at the structure, which DFT may not use (8 atoms): 15 s on 4 vCPUs (AMD EPYC).", "r²SCAN single point, 9 runs (8 atoms): from 16 s (72 k-points, spin-polarised) to 49 s (576 k-points) on 4 vCPUs (Intel Xeon), summing to 4.3 min.", "r²SCAN single point, 2 runs (16 atoms, 108 k-points, spin-polarised, light settings): 20 to 24 s each on 16 vCPUs (Intel Xeon).", "r²SCAN relaxation (8 atoms, 240 k-points, 7 steps): 16 s on 16 vCPUs (Intel Xeon).", "r²SCAN single point with band energies (8 atoms, 288 k-points, bands at 252 k-points): 19 s on 16 vCPUs (Intel Xeon).", "r²SCAN single point with density of states (8 atoms, 126 k-points, 1,008-point k-mesh for the density of states): 33 s on 4 vCPUs (Intel Xeon).", "r²SCAN+SOC single point with density of states (8 atoms, 126 k-points, 1,008-point k-mesh for the density of states): 54 s on 16 vCPUs (Intel Xeon).", "Together these used 56 vCPU-minutes."]}}